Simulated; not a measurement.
{"formula": "CrNi5Pt6", "space_group": "Immm", "property": "magnetic moments under pressure", "method": {"name": "r²SCAN, from cells of slightly less and more volume with the shape and atoms relaxed, at 0 K", "program": "dft", "known_error": "In our tests of r²SCAN on three strongly magnetic metals, the net moment's fall with pressure was within 12% of the measured one in two of them, but three times too small in YFe₂, and in 29 crystals whose d ln m/d ln V was 1 or more, another meta-GGA found no magnetic order in half, and typically differed by a factor of two in the rest."}, "notes": ["The values leave out spin–orbit coupling.", "The remaining notes are on the crystal's structure and ground state.", "r²SCAN puts the magnetic metals Cr, Fe and Co too low in energy beside many of their compounds, so one that has been made can seem unstable, most of all where that element is among its competing phases.", "r²SCAN can give a metal moments that are too large, or that the real one lacks, and can choose the wrong order."], "values": {"log_moment_slope_with_log_volume": 1.24, "hydrostatic_bulk_modulus_GPa": 222}, "structure": {"cell": {"a": 3.837, "b": 7.21, "c": 11.536}, "sites": [["Cr", "2a", 0, 0, 0], ["Ni", "2d", 0.5, 0, 0.5], ["Ni", "4i", 0, 0, 0.331], ["Ni", "4j", 0.5, 0, 0.1653], ["Pt", "4h", 0, 0.2449, 0.5], ["Pt", "8l", 0, 0.2526, 0.1673]], "relaxed_in": "r²SCAN", "starting_structure": "a calculated one from the Alexandria database"}, "ground_state": {"method": "r²SCAN", "program": "dft", "energy_above_hull_meV_per_atom": 10, "magnetic_order": "ferrimagnetic"}, "notes_on_the_results": {"notes": ["With 2% less and more volume (steps of 0.02 in ln V), and the shape and atoms relaxed, in the same magnetic order, the pressure changes by +4.68 and −4.22 GPa, which is a bulk modulus of 222 GPa. Each 1% of volume changes a by 0.30%, b by 0.39% and c by 0.31%.", "The integral of the spin density's size, which is 0.84 μB per atom, changes by −2.56% when squeezed and by +2.38% when stretched, so d ln m/d ln V is 1.24. The net moment changes by −0.065 and +0.053 μB per formula unit."]}, "run_times": {"this_property": ["r²SCAN relaxation in a fixed cell, 6 runs (12 atoms, 540 k-points, spin-polarised): from 16 s (1 step) to 30 s (4 steps) on 16 vCPUs (AMD EPYC), summing to 2.4 min."]}}